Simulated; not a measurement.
{"formula": "Nb2C", "space_group": "Pnma", "property": "relaxed structure and ground state", "method": {"name": "PBE", "program": "VASP 6.6.1", "in_general": "The crystal is relaxed with density functional theory in VASP, a plane-wave PAW code, using PBE, a GGA functional, with spin. DFT starts from a learned potential's guess (PET-MAD or PET-OMat) where that lies near the starting structure, and from the starting structure too where the guess goes far. A few collinear magnetic orders are tried wherever a moment survives, and the relaxation keeps the starting symmetry unless such an order lowers it. All this is at 0 K, for perfectly ordered crystals, without zero-point energy, spin–orbit coupling, a Hubbard U or long-range dispersion forces. VASP gives the energies, forces and stresses, and our own optimiser moves the atoms and the cell, with the stress corrected for the finite cutoff.", "caveats": ["This is the form with its C ordered in Pnma. Other orderings have been reported."]}, "values": {"volume_Å3_per_atom": 14.13, "density_g_per_cm3": 7.75, "formation_energy_eV_per_atom": -0.518, "band_gap_eV": 0.0, "magnetic_order": "none"}, "structure": {"cell": {"a": 10.966, "b": 3.1, "c": 4.989}, "sites": [["Nb", "4c", 0.0453, 0.25, 0.2453], ["Nb", "4c", 0.2038, 0.25, 0.7366], ["C", "4c", 0.3752, 0.25, 0.4915]], "relaxed_in": "PBE", "starting_structure": "a calculated one from the Materials Project", "before_relaxation": {"space_group": "Pnma", "cell": {"a": 11.036, "b": 3.106, "c": 4.992}, "sites": [["Nb", "4c", 0.0463, 0.25, 0.2464], ["Nb", "4c", 0.203, 0.25, 0.7335], ["C", "4c", 0.3755, 0.25, 0.4896]]}}, "notes_on_the_results": {"notes": ["Relaxed Nb₂C: space group Pnma, 12 atoms in the primitive cell, 14.13 Å³ per atom, 7.75 g/cm³", "Neighbours: Nb1 has 3 C (2 at 2.18 and 1 at 2.21 Å) and 12 Nb at 3.01 to 3.16 Å. Nb2 has 3 C (2 at 2.18 and 1 at 2.24 Å) and 12 Nb at 3.01 to 3.16 Å. C has 6 Nb (4 at 2.18, 1 at 2.21 and 1 at 2.24 Å) [CNb₆ octahedron].", "Formation energy: −0.518 eV per atom, from bcc Nb (space group Im-3m) and graphite (space group P6_3/mmc).", "Magnetism: no moments. No lower state came from starting with parallel spins.", "Band gap (PBE): none, as the valence and conduction bands overlap, by at least 0.60 eV. The density of states at the Fermi level, averaged over about 0.1 eV, is 0.26 per eV per atom."]}, "run_times": {"this_calculation": ["VASP, PBE single point, 4 runs (12 atoms): from 55 s (30 k-points, spin-polarised, light settings) to 1.9 min (140 k-points, spin-polarised, light settings) on 16 vCPUs, summing to 5.7 min.", "The learned potential PET-OMat, finite-difference Hessian to precondition DFT's relaxation, 2 runs (12 atoms): 8 to 12 s each on 4 vCPUs (Intel Xeon).", "VASP, PBE relaxation, 2 runs (12 atoms): 2.2 min (112 k-points, 3 steps) and 2.8 min (264 k-points, 2 steps) on 16 vCPUs.", "VASP, PBE single point with band energies (12 atoms, 264 k-points, bands at 649 k-points): 11 min on 16 vCPUs (AMD EPYC).", "Together these used 5.7 vCPU-hours."]}}